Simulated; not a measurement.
{"series": "Ir on C's site in 4H-SiC, at each charge, as a scatterer of heat", "what_changes": "the charge", "about": "These values are gathered from the members' own records, and the series may have further members that aren't given here. A pair of members is compared in the methods that have both. The methods disagree on it if two put it in opposite orders, each by more than any stated margin, and it's otherwise too close to tell if one is within that margin. Signs are counted likewise. A percentage is null where the mean size is within the margin. Agreement between methods doesn't show that they're right.", "quantities": [{"quantity": "the thermal resistivity that 1e20 defects per cm³ add at 300 K, in m K/kW", "methods_and_checks": ["Each value is from VASP's force constants in that method, our T-matrix for one defect, and phono3py's Boltzmann equation, with our own sum over the three lowest branches. HSE06 and PBEsol take part of their force constants from r²SCAN, so the three aren't independent. Scattering by free carriers is left out, and for dopants that give them the measured added resistivity is typically four times r²SCAN's. For other impurities r²SCAN's is typically off by a factor of 1.6, either way. Both missed our pass mark of 1.5. Defects nearly always lower the conductivity, so the tally of signs says little here."], "members": [{"member": "a charge of +1", "note": "It's at 2a (0, 0, 0.1874).", "r²SCAN": 5.51, "HSE06": 5.38, "PBEsol": 5.61}, {"member": "a charge of −1", "note": "It's at 2a (0, 0, 0.1874). In r²SCAN the guest has moved 0.6 Å off the site of the C that it replaces, so it isn't a plain substitution.", "r²SCAN": 7.28, "HSE06": 7.22, "PBEsol": 7.72}], "agreement": {"all methods": {"on_each_member's_sign": {"agree": 2, "disagree": 0}, "on_each_pair's_order": {"agree": 1, "disagree": 0}}, "HSE06 against r²SCAN": {"on_each_member's_sign": {"agree": 2, "disagree": 0}, "on_each_pair's_order": {"agree": 1, "disagree": 0}, "mean_difference": -0.095, "mean_absolute_difference_as_percent_of_the_mean_size": 1.5, "mean_absolute_difference_in_changes_between_members_as_percent_of_their_mean_size": 4.0}, "PBEsol against r²SCAN": {"on_each_member's_sign": {"agree": 2, "disagree": 0}, "on_each_pair's_order": {"agree": 1, "disagree": 0}, "mean_difference": 0.27, "mean_absolute_difference_as_percent_of_the_mean_size": 4.2, "mean_absolute_difference_in_changes_between_members_as_percent_of_their_mean_size": 19.2}}}, {"quantity": "the fall in the conductivity, as a mean over directions, at 300 K with 1e20 defects per cm³, in per cent", "methods_and_checks": ["Each value is from VASP's force constants in that method, our T-matrix for one defect, and phono3py's Boltzmann equation, with our own sum over the three lowest branches. HSE06 and PBEsol take part of their force constants from r²SCAN, so the three aren't independent. Scattering by free carriers is left out, and for dopants that give them the measured added resistivity is typically four times r²SCAN's. For other impurities r²SCAN's is typically off by a factor of 1.6, either way. Both missed our pass mark of 1.5. Defects nearly always lower the conductivity, so the tally of signs says little here."], "members": [{"member": "a charge of +1", "note": "It's at 2a (0, 0, 0.1874).", "r²SCAN": 69.4, "HSE06": 70.9, "PBEsol": 69.9}, {"member": "a charge of −1", "note": "It's at 2a (0, 0, 0.1874). In r²SCAN the guest has moved 0.6 Å off the site of the C that it replaces, so it isn't a plain substitution.", "r²SCAN": 75.0, "HSE06": 76.6, "PBEsol": 76.2}], "agreement": {"margin": 1.0, "all methods": {"on_each_member's_sign": {"agree": 2, "disagree": 0}, "on_each_pair's_order": {"agree": 1, "disagree": 0}}, "HSE06 against r²SCAN": {"on_each_member's_sign": {"agree": 2, "disagree": 0}, "on_each_pair's_order": {"agree": 1, "disagree": 0}, "mean_difference": 1.55, "mean_absolute_difference_as_percent_of_the_mean_size": 2.1, "mean_absolute_difference_in_changes_between_members_as_percent_of_their_mean_size": 1.8}, "PBEsol against r²SCAN": {"on_each_member's_sign": {"agree": 2, "disagree": 0}, "on_each_pair's_order": {"agree": 1, "disagree": 0}, "mean_difference": 0.85, "mean_absolute_difference_as_percent_of_the_mean_size": 1.2, "mean_absolute_difference_in_changes_between_members_as_percent_of_their_mean_size": 12.5}}}, {"quantity": "the guest's mean stiffness against being moved alone, as a change in per cent from that of the atom that it replaces", "methods_and_checks": ["Each value is from VASP's force constants in that method, our T-matrix for one defect, and phono3py's Boltzmann equation, with our own sum over the three lowest branches. HSE06 and PBEsol take part of their force constants from r²SCAN, so the three aren't independent. Scattering by free carriers is left out, and for dopants that give them the measured added resistivity is typically four times r²SCAN's. For other impurities r²SCAN's is typically off by a factor of 1.6, either way. Both missed our pass mark of 1.5."], "members": [{"member": "a charge of +1", "note": "It's at 2a (0, 0, 0.1874).", "r²SCAN": 17.0, "HSE06": 11.0, "PBEsol": 15.0}, {"member": "a charge of −1", "note": "It's at 2a (0, 0, 0.1874). In r²SCAN the guest has moved 0.6 Å off the site of the C that it replaces, so it isn't a plain substitution.", "r²SCAN": 10.0, "HSE06": 6.0, "PBEsol": 8.0}], "agreement": {"margin": 2.0, "all methods": {"on_each_member's_sign": {"agree": 2, "disagree": 0}, "on_each_pair's_order": {"agree": 1, "disagree": 0}}, "HSE06 against r²SCAN": {"on_each_member's_sign": {"agree": 2, "disagree": 0}, "on_each_pair's_order": {"agree": 1, "disagree": 0}, "mean_difference": -5.0, "mean_absolute_difference_as_percent_of_the_mean_size": 37.0, "mean_absolute_difference_in_changes_between_members_as_percent_of_their_mean_size": 28.6}, "PBEsol against r²SCAN": {"on_each_member's_sign": {"agree": 2, "disagree": 0}, "on_each_pair's_order": {"agree": 1, "disagree": 0}, "mean_difference": -2.0, "mean_absolute_difference_as_percent_of_the_mean_size": 14.8, "mean_absolute_difference_in_changes_between_members_as_percent_of_their_mean_size": 0.0}}}]}